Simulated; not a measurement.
{"formula": "LaIr2Al3", "space_group": "Cmcm", "property": "plasma frequency and Fermi velocity", "method": {"name": "r²SCAN", "program": "The DFT code and BoltzTraP2 26.3.1", "known_error": "In our tests on 28 metals, its plasma frequencies missed the measured ones by 13% in the median and were mostly too high, most of all in the magnets Fe and FeSn, at 1.7 and 2.6 times the measured."}, "notes": ["BoltzTraP2 interpolated the bands from 407 irreducible k-points. The sums over the Fermi surface are at 300 K, without spin–orbit coupling. The plasma frequency is Drude's, unscreened. All electrons are taken to have one mean free path λ, which isn't calculated. Correlations that make electrons heavier are left out."], "structure": {"cell": {"a": 10.018, "b": 7.897, "c": 5.601}, "sites": [["La", "4c", 0, 0.1497, 0.25], ["Ir", "8e", 0.2946, 0, 0], ["Al", "4c", 0, 0.5529, 0.25], ["Al", "8g", 0.1893, 0.7782, 0.25]], "relaxed_in": "r²SCAN", "starting_structure": "a calculated one from the Alexandria database"}, "values": {"plasma_frequency_eV": 3.93, "rms_fermi_velocity_1e5_m_per_s": 5.17, "resistivity_times_mean_free_path_1e-16_ohm_m2": 17.3, "lowest_plasma_frequency_eV": 3.56, "highest_plasma_frequency_eV": 4.12, "resistivity_times_mean_free_path_along_best_axis_1e-16_ohm_m2": 14.8, "resistivity_times_mean_free_path_along_worst_axis_1e-16_ohm_m2": 21.3}, "ground_state": {"method": "r²SCAN", "program": "dft", "energy_above_hull_meV_per_atom": 11, "magnetic_order": "none"}, "notes_on_the_results": {"notes": ["The plasma frequency is 4.12 eV along b, 4.07 along c and 3.56 along a, with a root mean square of 3.93. On their own k-mesh, these sums have 0.41 states per eV and atom at the Fermi level.", "The resistivity times λ is 14.8 × 10⁻¹⁶ Ω m² along c, 16.9 along b and 21.3 along a, with a harmonic mean of 17.3."]}, "run_times": {"this_property": ["r²SCAN single point with band energies, 5 runs (12 atoms, 200 k-points): from 10 s (bands at 64 k-points) to 21 s (bands at 320 k-points) on 16 vCPUs (AMD EPYC), summing to 71 s.", "BoltzTraP2, band interpolation and Boltzmann transport, 3 runs (12 atoms, 6 bands): from 2 s (64 irreducible k-points) to 4 s (175 irreducible k-points) on 4 vCPUs (AMD EPYC), summing to 9 s.", "Together these used 20 vCPU-minutes."]}}